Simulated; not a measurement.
{"film": "amorphous In–Ga–Zn oxide (In:Ga:Zn = 5:1:6)", "defect": "an oxygen vacancy", "method": "Plane-wave PAW DFT in VASP 6.6.1, with the potentials In_d, Ga_d_GW, Zn, O and H, at 450 eV, in a periodic amorphous cell of about 72 metal atoms, made self-consistent at the one k-point (¼, ¼, ¼). Each run begins with a rough one in PBEsol, which in a charged cell gives a BRMIX warning, as it starts from neutral atoms. Every run is a single point at a structure that r²SCAN relaxed in our DFT code, in a cell that a learned potential had quenched. A defect's structure is a minimum from a search about one site. It needn't be the lowest there, nor its charge the stable one. The cell has one defect for about 100 O, and a uniform background cancels any charge. Its O are matched to the perfect film's by the least movement, which also names any vacant site, and a distance from the defect is from the nearest of that site and its H. r²SCAN and LAK are meta-GGAs, and HSE06 is a screened hybrid. A shift is a core electron's binding energy, as XPS sees it, less its element's mean in the perfect cell. An initial-state shift has no hole, and is that of the depth of r²SCAN's 1s level, for the metals too. A shift with the hole comes from the cost in total energy of taking an electron from one atom's O 1s, In 3d, Ga 2p or Zn 2p shell and out of the cell, while the valence electrons relax, without spin, and the atoms and the other core electrons are held. That cost less the 1s level's depth is set against its mean over eight O, or two atoms of that metal, drawn at random from the perfect cell, and the difference is added to the initial-state shift. A defect's cell is aligned with the perfect one on the levels of the half of the atoms that lie furthest from the defect. The atoms described are any hydroxyl's O, the nearest metal to any H on metal and, where electrons are trapped, the nearby metal or pair of metals whose spheres gain most s electrons in r²SCAN. Beside an H, those must also match the metals that hold the electrons in our DFT code. If that leaves no O or no metal, the most changed one is added, which is that within 4 Å whose 1s level the defect moves most, up or down. In, Ga and Zn count as bonded to O within 2.65, 2.35 and 2.5 Å, and to H within 2.45, 2.2 and 2.25, and H to O within 1.3.", "film's_making": "The film is modelled by 7 cubic, periodic and stoichiometric cells of 162 atoms, with no surface and no hydrogen of their own. A learned potential cooled each from a melt, at 10 K/ps from 1,900 to 700 K, at no pressure. 1 more of this film's cells was dropped for beginning to crystallise. r²SCAN relaxed the cells to zero pressure, though a cube keeps a shear stress of about 1 GPa, and aged them: it put a vacancy (neutral, and +2) or a proton at each O, or a hydride beside each metal atom, relaxed, undid that and relaxed again, and kept any form that was over 0.04 eV lower with no O–O or metal–metal bond. A wider search can still find lower ones. A sputtered or ALD film isn't made so, and its structure may differ.", "known_errors": "An initial-state shift can have the wrong sign beside a defect: in our first 450 or so defects, r²SCAN's hole added 0.4 to 1.0 eV at a hydroxyl, and took 0.3 to 1.0 eV from a metal with trapped electrons, 0.2 ± 0.1 from a hydride's metal and 0.1 ± 0.2 from an O beside a vacancy. Beside a charged defect that was alone, with no free carriers, the shifts would be roughly 0.2 eV higher for each positive charge and lower for each negative one, which can be 100% of them, and that isn't added. The few drawn atoms leave the zero of the shifts with a hole unsure by about 0.04 eV, or 8% of a shift of 0.5 eV. In five defects' cells, a cutoff of 600 eV or four k-points moved r²SCAN's shifts by at most 0.01 eV, or 2% of their mean size. Between gases, such shifts were within about 5% of those of PySCF with all electrons, though each metal had only two or three gases. No larger cell was tried, and no second code has repeated a film.", "lab_check": "Against hydroxyls' measured O 1s shifts in eight crystalline hydroxides and oxyhydroxides, r²SCAN's were 14% (0.16 eV) off on average, mostly too small, which passes our bar of 25%. LAK's and HSE06's were 12% off. In amorphous InGaZnO₄, ZnGa₂O₄ and ZnAl₂O₄, seven separations of O 1s from a metal's line, less the same in that metal's own oxide, were 92% (0.23 eV) off in r²SCAN, which misses that bar, though the sources themselves scatter by 0.1 to 0.3 eV. The shifts of metal–metal bonds in GaSe and InSe had the right sign and were 33% too small, but are too few for a test. No shift at a vacancy or a hydride was checked.", "series": "XPS shifts: oxygen vacancies in amorphous In–Ga–Zn oxide (In:Ga:Zn = 5:1:6)", "cell": {"name": "cell 2, site 145", "atoms_with_no_defect": "In30 Ga6 Zn36 O90", "side_Å": 12.76, "film's_density_g/cm³": 6.14}, "charge": "0", "metals_about_the_vacant_site_in_the_perfect_film": "In3", "atoms_within_4_Å_of_the_defect_or_described_below,_by_their_numbers_in_this_cell,_xyz_in_Å": "the vacant site: 0.00 0.00 0.00; In 3: -0.37 0.37 1.24; In 2: -1.76 -0.89 -1.01; O 79: 1.62 0.94 1.44; O 141: -0.06 -1.32 -2.14; In 8: 1.94 -0.67 -2.13; O 119: -0.12 -1.37 2.63; O 115: -1.45 -2.65 0.34; O 118: -2.12 1.07 -1.91; O 103: 1.54 1.39 -2.47; O 102: -0.65 3.06 0.90; Zn 39: 3.12 -0.26 1.14; In 23: -2.00 2.61 -0.59; In 21: 0.37 -3.06 1.37; O 122: -2.08 0.74 2.67; O 78: -3.54 -0.64 0.22; O 85: 2.35 -2.24 1.74; O 149: 3.61 -0.32 -0.79; In 17: 1.40 3.03 1.70", "about_this_form": ["In r²SCAN this form's highest filled level lies 0.3 to 0.7 eV under the conduction edge. ", "The film doesn't go back once this defect is undone, so its changes include a lasting rearrangement."], "atoms": [{"line": "O 1s of atom 103", "is": "the most changed O within 4 Å", "neighbours_(and_how_many_O_each_metal_has)": "Ga at 1.85 Å (4 O), Zn at 2.03 Å (4 O), In at 2.12 Å (5 O)", "from_the_defect_Å": 3.22, "in_the_perfect_film": "Ga at 1.92 Å (4 O), Zn at 2.16 Å (4 O), In at 2.20 Å (5 O), In at 2.25 Å (5 O)", "moved_from_there_Å": 0.39, "initial-state_shift_in_r²SCAN_eV": -0.19, "of_which_the_change_from_the_perfect_film_eV": -0.83, "shift_with_the_hole_eV": {"r²SCAN": -0.08, "LAK": -0.05, "HSE06": -0.1}}, {"line": "In 3d of atom 3", "is": "a metal with a share of the trapped electrons", "neighbours": "O at 2.08, 2.24 and 2.26 Å; nearest metal In at 2.93 Å", "from_the_defect_Å": 1.35, "in_the_perfect_film": "O at 2.14, 2.14, 2.21, 2.21, 2.23 and 2.30 Å; nearest metal In at 3.08 Å", "moved_from_there_Å": 0.96, "s_electrons_gained_in_r²SCAN": 0.24, "initial-state_shift_in_r²SCAN_eV": 0.35, "of_which_the_change_from_the_perfect_film_eV": 0.4, "shift_with_the_hole_eV": {"r²SCAN": -0.34, "LAK": -0.35, "HSE06": -0.41}}], "other_atoms_within_4_Å": {"columns": "the atom (and its neighbours), its distance from the defect in Å, its initial-state shift in r²SCAN, and the change in that from the perfect film, in eV", "rows": ["In 2 (5 O, was 6 O) 2.22 0.14 0.43", "O 79 (In2Zn) 2.36 -0.22 -0.09", "O 141 (In2Zn) 2.52 -0.23 0.24", "In 8 (5 O) 2.96 0.01 -0.18", "O 119 (In4) 2.97 0.44 -0.21", "O 115 (In2Zn2) 3.04 0.02 0.01", "O 118 (In2Ga) 3.05 0.05 0.31", "O 102 (In3, was In4) 3.26 0.17 0.16", "Zn 39 (4 O) 3.33 0.17 0.00", "In 23 (4 O, was 5 O) 3.34 0.17 0.26", "In 21 (5 O) 3.37 0.04 -0.06", "O 122 (In2GaZn) 3.46 0.41 0.04", "O 78 (In2Zn2) 3.60 -0.12 0.10", "O 85 (In3Zn) 3.68 0.68 -0.06", "O 149 (InZn3) 3.71 0.42 -0.08", "In 17 (6 O, was 5 O) 3.75 0.00 -0.05"]}, "initial-state_shifts_in_r²SCAN_of_the_cell's_89_O": {"mean_change_from_the_perfect_film_of_the_11_within_4_Å_eV": -0.04, "greatest_eV": {"here": 0.68, "at_the_same_sites_in_the_perfect_film": 0.75}, "number_over_+0.8_eV": {"here": 0, "at_the_same_sites_in_the_perfect_film": 0}}, "mean_seconds_for_one_hole_on_16_vCPUs,_with_the_last_two_starting_from_r²SCAN's_orbitals": {"the start in PBEsol": 250, "r²SCAN": 430, "LAK": 640, "HSE06": 3230}, "run_times": ["r²SCAN ground state, with core levels and field gradients, in VASP, 2 runs (161 to 162 atoms): 599 to 766 s each on 16 vCPUs (AMD EPYC).", "single points with a core hole in r²SCAN, then LAK, then HSE06, in VASP, 2 runs (161 atoms): 4,145 to 4,959 s each on 16 vCPUs (AMD EPYC).", "LAK ground state, with core levels and field gradients, in VASP (161 atoms): 867 s on 16 vCPUs (AMD EPYC).", "HSE06 ground state, with core levels and field gradients, in VASP (161 atoms): 3,108 s on 16 vCPUs (Intel Xeon)."]}